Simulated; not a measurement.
{"formula": "Sc4NiAg3", "space_group": "P4/mmm", "property": "optical response and colour of a metal", "method": {"name": "r²SCAN", "program": "dft", "known_error": "In our tests on 21 metals, its reflectance near 633 nm missed the measured one by 4 percentage points in the median, but by 19 to 28 in copper, TiN and AuAl₂, and in an earlier test by 38 in VN."}, "notes": ["The spectrum is that of independent particles, without local fields or spin–orbit coupling. The free electrons' damping isn't calculated, but taken as 0.1 eV. The transitions between bands are smeared by 0.1 eV, and their lifetimes, which would smooth peaks and dips, are left out.", "A reflectance is a flat surface's at normal incidence, and the colour is that of its mirror reflection in daylight. They and ε are means over polarisations. The film is free-standing and has that mean ε, and the sunlight is AM1.5G. The sphere is far smaller than the wavelength, and a value for a range is a mean over photon energy. The dip is the lowest clear local minimum from 390 to 750 nm, and its place is only rough.", "r²SCAN puts the filled d bands of Ag too high, so any transitions from them begin too low, in a true metal by some tenths of an eV.", "The lowest plasmon is taken as the first energy at which ε₁ rises through zero with an ε₂ under 2, or under 5 if that zero is sharp. The strongest peak of energy loss can lie far higher. Over 8 eV ε₁ often grazes zero, so the plasmon can be many eV wide, and another zero could have counted. Its energy hasn't been tested against measurement."], "values": {"unscreened_plasma_energy_of_free_electrons_eV": 5.34, "polarisation_of_plasmon_and_onset": "none, as they are those of the mean ε", "lowest_plasmon_eV": 11.48, "interband_onset_eV": null, "reflectance_percent": {"450 nm": 36, "550 nm": 34, "633 nm": 42, "650 nm": 45}, "permittivity_at_633_nm": {"ε1": -1.7, "ε2": 6.7}, "dip_in_reflectance": {"wavelength_nm": 540, "reflectance_percent": 34}, "interband_ε2": {"0.5 eV": 48, "0.75 eV": 17, "1 eV": 9.8, "1.25 eV": 6.0, "1.5 eV": 5.7, "2 eV": 6.4, "3 eV": 9.2, "5 eV": 6.2}, "plasmonic_quality_−ε1/ε2_at_633_nm": 0.25, "colour_CIELAB": {"L*": 66, "a*": 6, "b*": 0, "C*": 6}, "sunlight_absorbed_by_an_opaque_piece_percent": 41, "daylight_through_a_10_nm_film_percent": 50, "width_of_hyperbolic_range_eV": 0.0, "absorption_of_a_small_sphere_in_water_um2_per_um3": {"400 to 700 nm": 25, "700 to 1350 nm": 10}, "mean_interband_ε2_from_800_to_2500_nm": 13}, "structure": {"cell": {"a": 3.294, "c": 13.851}, "sites": [["Sc", "2g", 0, 0, 0.1085], ["Sc", "2g", 0, 0, 0.3699], ["Ni", "1c", 0.5, 0.5, 0], ["Ag", "1d", 0.5, 0.5, 0.5], ["Ag", "2h", 0.5, 0.5, 0.2404]], "relaxed_in": "r²SCAN", "starting_structure": "a calculated one from the Alexandria database"}, "ground_state": {"method": "r²SCAN", "program": "dft", "energy_above_hull_meV_per_atom": 11, "magnetic_order": "none"}, "notes_on_the_results": {"notes": ["The free electrons' plasma energy is 5.34 eV (5.4 across c and 5.3 along c). The mean ε₁ first rises through zero at 2.11 eV, but with an ε₂ of 6.8 that is too damped to count as a plasmon. The lowest zero that is sharp, or has little loss, is the plasmon at 11.48 eV.", "Up to 8 eV, the mean ε₂ of the transitions between bands has local peaks of 9.3 at 3.0 eV and 9.2 at 6.5 eV. It is already over 1 at 0.3 eV, the lowest energy that is looked at, so no onset is given. A clear window, in which it stays under 1 just above the plasmon, is looked for only where the plasmon lies under 5 eV.", "At 633 nm, depending on the polarisation, it reflects 41% across c and 44% along c, a contrast of 3 points.", "Between 0.5 and 5 eV, a small sphere of it in water absorbs with its most prominent peak at 1.92 eV, where its cross-section for each volume is 29 μm² per μm³ and ε is −2.5 + 6.5i for the polarisation that absorbs most. By 5 eV that cross-section has risen further, to 62. The sphere's plasmon needs ε₁ near −3.5 and a small ε₂.", "From 6.34 eV to 6.57 eV, ε₁ is negative for one polarisation and positive for another, and that is the widest of several such stretches. But to count as hyperbolic it has to be larger in size than ε₂ in both, and no such range is 0.05 eV wide. Within that stretch it comes nearest at 6.44 eV, where ε is −1.3 + 9.5i across c and 0.90 + 8.4i along c."]}, "run_times": {"this_property": ["r²SCAN single point with independent-particle optics (8 atoms, 392 k-points, 134 bands, k·p interpolation between the k-points): 87 s on 4 vCPUs (AMD EPYC)."]}}